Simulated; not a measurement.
{"formula": "MgZnTe2", "space_group": "P-4m2", "property": "point defect", "of": {"defect": "Co on Mg's site"}, "method": {"name": "HSE06 supercell at one k-point, with the atoms held where r²SCAN+rVV10 left them after a search in PBEsol, and corrected for its size", "program": "VASP 6.6.1, with our DFT code for the band gap and the permittivities, and pydefect 0.10.1 for the correction", "known_error": "Twelve levels of V to Ni in five semiconductors, none an oxide or halide, lay 0.2 eV too near the valence band on average and up to 0.75."}, "notes": ["Charges from +3 to −3 were calculated, in a supercell of 48 atoms whose images lie 11.7 Å apart. There, at one mean-value k-point, away from Γ, VASP relaxed 37 defect structures with PBEsol, and then, with r²SCAN+rVV10, the best at each charge that the defect held. A relaxation stops, often at its first step in the second functional, once it is predicted to gain under 4 meV more in the first or 8 meV in the second, and that gain is counted. One that runs out of steps may have up to 50 meV left. The size correction (after Kumagai and Oba) uses a static permittivity of 8.6 to 8.8 by axis.", "Where Co has a partly filled d or f shell, its levels are less sure, since its structures and spins come from semilocal functionals, and a hybrid too can misplace such a shell.", "Only the nearest neighbours are listed, so longer bonds may be left out.", "The remaining notes are on the crystal's structure and ground state.", "The gap in r²SCAN+rVV10 is typically 20 to 30% too narrow, by our tests.", "With spin–orbit coupling a gap in r²SCAN+rVV10 is usually too narrow, so it needn't be nearer the real one than the gap without."], "caution": "Some of these results are doubtful; see the notes after them.", "structure": {"cell": {"a": 4.409, "c": 6.319}, "sites": [["Mg", "1a", 0, 0, 0], ["Zn", "1c", 0.5, 0.5, 0.5], ["Te", "2g", 0, 0.5, 0.2651]], "relaxed_in": "r²SCAN+rVV10", "starting_structure": "a calculated one, made by putting other elements into a structure from the Materials Project or the Crystallography Open Database and relaxing it with the learned potential PET-OMat"}, "values": {"host_band_gap_eV": 2.54, "stable_charges": [0, -1], "transition_levels": [{"charges": "0/-1", "above_valence_band_eV": 2.0, "below_conduction_band_eV": 0.55}]}, "ground_state": {"method": "r²SCAN+rVV10", "program": "our DFT code", "energy_above_hull_meV_per_atom": 21, "magnetic_order": "none"}, "notes_on_the_results": {"notes": ["VASP then ran HSE06 on four of the defect's structures and on the perfect cell, with the atoms held. Those are the states that were stable in r²SCAN or might become so, with any other spin that lay lowest in PBEsol but that neither of the two could hold, and the hybrid hasn't tested any other charge. The valence-band top is the perfect cell's highest level, moved by r²SCAN's step from its k-point to the true top, and the gap of 2.5 eV is HSE06's by our DFT code. These values leave out spin–orbit coupling, which narrows the ground state's gap by 0.26 eV.", "As the Fermi level rises through the gap, the defect's charge goes from 0 to −1. (0/−1) lies 2.00 eV above the valence-band top and 0.55 eV below the conduction-band bottom. No positive state was found to be stable in the gap.", "Counting from the valence-band top, the study from r²SCAN+rVV10's energies, in the same gap, has (0/−1) at 1.84 eV.", "At a charge of 0, with three unpaired electrons and 94% of the atoms' spin on one Co, it has 4 Te at 2.62 Å, where Mg had 4 Te at 2.77 Å. At a charge of −1, with two unpaired electrons and 98% of the atoms' spin on one Co, it has 4 Te at 2.59 to 2.63 Å, where Mg had 4 Te at 2.77 Å.", "In HSE06 some of the charge is in a band at a charge of +3, so that state is left out.", "HSE06 often makes so wide a gap too narrow, by a few tenths of an eV or, in the widest, by over 2 eV, so levels may lie further from one edge or both than is given, and one just inside the true gap may be missed.", "The remaining notes are on the crystal's structure and ground state.", "Another structure of this formula, one from Alexandria in space group I-42d, lies 6 meV per atom below the crystal."]}, "run_times": {"this_property": ["Our DFT code, r²SCAN single point, 2 runs (4 atoms): 5 s (72 k-points) and 7 s (294 k-points) on 4 vCPUs (AMD EPYC).", "Our DFT code, r²SCAN single point with band energies, 2 runs (4 atoms, 72 k-points): 5 s (bands at 10 k-points) and 9 s (bands at 63 k-points) on 4 vCPUs (AMD EPYC).", "Our DFT code, HSE06 single point with band energies (4 atoms, 72 k-points, bands at 2 k-points): 29 s on 16 vCPUs (AMD EPYC).", "Our DFT code, r²SCAN single point with band energies (4 atoms, 245 k-points, bands at 4 k-points): 4 s on 4 vCPUs (Intel Xeon 6975P-C).", "Our DFT code, r²SCAN DFPT Γ-point phonons, permittivity and Born charges with their ground state (4 atoms, 108 k-points, 256-point k-mesh for the density and further k-points of its own for the field's response): 42 s on 4 vCPUs (Intel Xeon 6975P-C).", "pydefect, finite-size charge corrections, 46 runs: 2 to 3 s each on 4 vCPUs, summing to 1.8 min.", "Its runs, timed or not, include those on the perfect crystal, and the semilocal search for the defect's structures."]}}